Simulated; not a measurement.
{"formula": "Hf2FeRu", "space_group": "P4/mmm", "property": "magnetic ordering temperature, exchange couplings and magnons", "method": {"name": "r²SCAN linear response, with a classical Monte Carlo", "program": "The DFT code and UppASD 6.0.2"}, "notes": ["The spins are turned slightly, with all the electrons free to relax, and the energy is mapped on E = −Σ J e·e over pairs of unit vectors, so a positive J favours parallel spins.", "The Curie–Weiss temperature is much rougher than an ordering temperature, and can have the wrong sign where couplings compete.", "A coupling's neighbours are the number of such pairs that an atom of its first site has, on average.", "The values leave out spin–orbit coupling.", "The remaining notes are on the crystal's structure and ground state.", "r²SCAN puts the magnetic metals Cr, Fe and Co too low in energy beside many of their compounds, so one that has been made can seem unstable, most of all where that element is among its competing phases.", "r²SCAN can give a metal moments that are too large, or that the real one lacks, and can choose the wrong order."], "caution": "Some of these results are doubtful; see the notes after them.", "values": {"neel_temperature_K": 356, "mean_field_temperature_K": 440, "curie_weiss_temperature_K": 46, "model_keeps_the_order": true, "magnon_bandwidth_meV": 301, "fastest_magnon_speed_km_per_s": 76, "slowest_magnon_speed_km_per_s": 51, "mean_spins_by_hirshfeld_partitioning_μB": {"Fe": 1.11}, "chief_couplings": [{"pair": "Fe–Fe", "distance_Å": 3.2, "neighbours": 2, "spins": "parallel", "J_meV": 18.1}, {"pair": "Fe–Fe", "distance_Å": 4.51, "neighbours": 4, "spins": "opposed", "J_meV": -1.5}, {"pair": "Fe–Fe", "distance_Å": 5.53, "neighbours": 8, "spins": "opposed", "J_meV": -5.5}, {"pair": "Fe–Fe", "distance_Å": 6.38, "neighbours": 4, "spins": "parallel", "J_meV": 5.6}, {"pair": "Fe–Fe", "distance_Å": 6.39, "neighbours": 2, "spins": "parallel", "J_meV": 6.3}, {"pair": "Fe–Fe", "distance_Å": 7.13, "neighbours": 8, "spins": "parallel", "J_meV": -0.9}]}, "structure": {"cell": {"a": 4.508, "c": 3.196}, "sites": [["Hf", "2e", 0, 0.5, 0.5], ["Fe", "1a", 0, 0, 0], ["Ru", "1c", 0.5, 0.5, 0]], "relaxed_in": "r²SCAN", "starting_structure": "a calculated one from the Alexandria database"}, "ground_state": {"method": "r²SCAN", "program": "dft", "energy_above_hull_meV_per_atom": 45, "magnetic_order": "antiferromagnetic"}, "notes_on_the_results": {"notes": ["In this calculation it is a metal. The spins of Fe are given the atoms' own moments, by Hirshfeld's partitioning, since the DFT code's figure for the moment that turns with each is much smaller, or of the other sign. The magnons depend on that choice, and are rough.", "All of one atom's couplings add up to: Fe +114 meV. In such a sum each counts as positive where it favours this order. The model fades them out between 12 and 24 Å, and each sum is of the faded ones, though the chief couplings are given whole. In the model, parallel spins lie 51 meV per spin above this order, with the structure held.", "In the model this order is stable against every small turn, so no spiral, canting or other order lies lower.", "Moments this small change their size as they turn, which the model leaves out, so the temperatures may be wrong by a factor of two or more.", "The magnons are from linear spin-wave theory without anisotropy. The higher magnons would be broadened by the electrons' spin flips. The model holds these small moments at a fixed size, so its magnons may be far off.", "The response is on a k-mesh of 768 points, with a smearing of 0.1 eV.", "A metal's distant couplings converge slowly. In our test on 142 metals of up to 16 atoms, by the force theorem, a k-mesh 1.5 times as fine, with the couplings faded out by 36 Å, changed the mean-field temperature by a median 1%. It changed those stiffnesses and magnon speeds that we would give as values by a median 3%, and one in ten by over 14%, and it reversed the order's stability against small turns in 9 of the metals."]}, "run_times": {"this_property": ["r²SCAN single point (8 atoms, 108 k-points, spin-polarised, light settings): 7 s on 4 vCPUs (AMD EPYC).", "r²SCAN single point with exchange couplings (8 atoms, 768 k-points, spin-polarised): 8.0 min on 16 vCPUs (Intel Xeon).", "UppASD, classical Heisenberg Monte Carlo temperature scan with the model's ground state and spin waves (2 spins and 902 couplings per cell, supercells of some thousands of spins): 5.6 min on 2 vCPUs (AMD EPYC).", "Together these used 2.3 vCPU-hours."]}}